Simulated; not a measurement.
{"material": "amorphous SiO₂/largely crystalline HfO₂ with an oxide layer of 75% In and 25% Sr", "family": "dipole layers between amorphous silica and largely crystalline hafnia", "design": {"dopant": "In", "codopant": "Sr", "share": 25}, "added_cations_1e14_per_cm2": {"In": 5.44, "Sr": 1.81}, "method": "Learned potentials made this structure. NEP89 quenched the two films, and PET-MAD relaxed them, and then, with every mass set to 25 u, melted the middle of the stack at 5000 K, held it at 3200 K for 4.5 ps, cooled it to 1400 K in 9 ps and then to 100 K, and relaxed it. r²SCAN at 500 eV (PAW, Γ point, dipole correction) then relaxed it for up to 12 steps, towards 0.12 eV/Å. Atoms tagged 0 stayed where the potentials put them, and those tagged 2 moved as one body. The undoped stacks' and crystalline oxides' values were calculated beforehand in the DFT code, with the same PAW files. A threshold shift is the vacuum step of a blank, which is the same stack with a layer of HfO₂, less this stack's.", "check_against_measurements": "This method missed its check: for six elements, differences between mean shifts were 0.32 V off, where 0.25 was allowed and predicting no change gives 0.44. That supports a large change's direction, and not its size. The other quantities are unchecked. No measured shift was compared for In. Measured with Sr alone, in other stacks: the most negative of five caps of unknown dose (Kirsch et al., Applied Physics Letters, 2008), whose shifts were 0.25 to 0.6 V in size (Sivasubramani et al., VLSI Symposium 2007).", "limits": "There is no silicon channel, gate metal or fixed charge, and the layer was put at the interface by hand. The potentials have no explicit long-range electrostatics. PET-MAD's energies favour large dipoles more than r²SCAN's do, so it probably exaggerates differences between layers. The slab's free faces can set its gap. The melt's height is fixed by an assumed volume for each oxide, which the added thickness mostly repeats.", "note": "This is one small glass. Its step scatters from glass to glass by 0.6 to 1.2 V, depending on the layer, so only the mean of many is a prediction. A state's shares are as the DFT code divides it among the atoms, and another division would give other shares.", "zero_of_the_shifts": "The blank only adds HfO₂ to HfO₂, which should shift nothing, yet its vacuum step lies 0.26 ± 0.05 V from that of the stack with no layer, for an unknown cause. So the zero of these shifts is unsure by about that much, and those from the blank were mostly more negative than the measured ones.", "threshold_shift_of_all_cells_V": {"mean": -0.549, "standard_error": 0.076, "cells": 127, "mean_from_the_stack_with_no_layer": -0.278}, "r2SCAN": {"vacuum_step_hafnia_less_silica_eV": -1.395, "slab_gap_eV": 2.562, "highest_filled_state_shares": {"O": 0.94, "Si": 0.01, "Hf": 0.03, "In": 0.02, "Sr": 0.0}, "lowest_empty_state_shares": {"O": 0.5, "Si": 0.04, "Hf": 0.02, "In": 0.44, "Sr": 0.01}, "threshold_shift_V": -0.15, "largest_force_left_eV_per_angstrom": 0.068, "dopants": {"In": {"effective_coordination_number": 5.18, "oxygen_bond_angstrom": 2.16, "share_of_its_oxygens_on_Si": 0.75, "share_of_its_oxygens_on_Hf": 0.46}, "Sr": {"effective_coordination_number": 7.04, "oxygen_bond_angstrom": 2.656, "share_of_its_oxygens_on_Si": 0.73, "share_of_its_oxygens_on_Hf": 0.53}}, "Si_O_Si_bridges": 35, "oxygens_on_one_Si": 27, "O_O_bonds": 0}, "structure_from_the_learned_potentials": {"cell_angstrom": [10.5, 10.5, 29.0], "elements": "O Si Si Si O O O Si O O O O O O O Si O O Si Si O O Si O O Si O O Si O Si O Si O Si O O O Si O O O O O Si Si O O O Si O O O O Si O O Si O O O O O Si O Si O Si Si Si O O O O O Hf O Hf O O Hf Hf Hf Hf Hf O O O Hf O O O O Hf O Hf O O O O O O O O O O O O O Hf O Hf Hf O Hf Hf O O O O Hf Hf O O O Hf O O Hf O Hf Hf Hf O O O Hf O O O O Hf O O O In O Sr O O In O In Sr O O In In O O In O O", "tags": "1110101001101010110001001000111010000111111011110110101010000101001110101111211111112121212222212212122212221221222111112111222111222211221221211111111111111111111", "positions_angstrom": [[5.387, 8.015, 13.158], [7.728, 9.312, 10.194], [5.85, 9.548, 12.828], [6.634, 8.382, 7.441], [7.105, 2.179, 12.815], [3.826, 2.789, 8.756], [8.696, 0.049, 9.875], [9.465, 2.589, 8.208], [0.504, 2.255, 7.745], [0.419, 4.799, 13.427], [1.744, 7.272, 13.296], [0.215, 10.23, 7.702], [3.504, 6.461, 15.17], [9.564, 5.928, 6.021], [6.909, 9.598, 11.583], [0.152, 10.073, 6.067], [2.222, 3.687, 10.708], [5.893, 6.621, 15.972], [8.408, 1.641, 5.772], [4.251, 2.934, 7.216], [5.741, 6.997, 7.443], [6.665, 10.152, 14.15], [5.97, 5.375, 7.364], [7.142, 5.053, 6.3], [6.068, 6.645, 10.587], [5.689, 0.572, 6.034], [8.088, 7.968, 6.897], [10.138, 7.206, 8.332], [9.879, 0.993, 10.47], [3.628, 7.843, 10.457], [7.022, 5.364, 10.186], [8.391, 1.663, 7.407], [3.721, 3.622, 10.147], [6.766, 9.087, 8.883], [2.854, 0.858, 6.079], [1.548, 0.157, 5.407], [4.211, 0.313, 5.364], [0.915, 0.721, 9.91], [9.681, 6.89, 9.872], [6.954, 4.403, 11.48], [0.332, 2.157, 14.088], [8.246, 5.624, 16.714], [4.046, 5.204, 9.753], [4.683, 4.481, 6.917], [7.511, 6.675, 15.697], [2.177, 7.345, 14.912], [1.688, 3.625, 15.687], [9.419, 2.427, 9.822], [3.076, 2.492, 6.154], [6.067, 3.278, 12.258], [0.335, 6.574, 10.943], [6.43, 4.784, 8.799], [8.561, 5.718, 9.94], [9.149, 4.119, 7.812], [1.197, 3.556, 14.112], [2.651, 0.53, 7.69], [4.405, 10.234, 12.544], [9.586, 7.378, 6.798], [9.504, 0.503, 5.373], [8.792, 3.213, 5.373], [6.974, 1.133, 5.183], [4.836, 2.988, 11.215], [6.045, 9.573, 6.528], [6.012, 0.133, 15.643], [5.433, 1.809, 7.07], [8.686, 4.574, 6.318], [9.804, 9.751, 14.196], [1.185, 6.851, 17.674], [4.437, 6.476, 10.668], [1.196, 0.878, 8.324], [8.799, 8.118, 10.551], [10.424, 8.464, 5.901], [1.306, 7.787, 20.175], [6.885, 0.201, 19.427], [1.31, 2.7, 20.108], [8.7, 6.555, 18.465], [10.108, 1.296, 22.002], [2.952, 1.585, 19.522], [6.826, 2.87, 17.927], [8.385, 2.495, 20.138], [9.214, 9.801, 16.231], [10.103, 3.846, 19.614], [10.411, 9.224, 19.7], [6.642, 8.822, 19.63], [6.608, 5.075, 23.39], [8.288, 4.998, 19.627], [4.859, 9.027, 23.755], [7.25, 10.461, 16.704], [4.859, 7.659, 22.284], [2.617, 6.074, 17.962], [3.103, 3.825, 21.804], [6.607, 6.543, 21.996], [10.111, 3.824, 21.807], [10.107, 5.074, 23.393], [3.105, 1.296, 21.999], [8.049, 1.372, 18.38], [4.855, 3.778, 23.755], [1.36, 9.024, 23.756], [4.772, 9.762, 16.15], [10.106, 6.544, 22.0], [4.751, 2.526, 20.089], [1.36, 3.777, 23.767], [1.357, 0.966, 23.817], [8.357, 0.97, 23.816], [1.568, 10.4, 19.867], [8.354, 6.222, 23.814], [6.614, 3.822, 21.807], [4.858, 0.968, 23.809], [5.441, 5.277, 18.787], [4.858, 2.409, 22.283], [6.615, 9.072, 21.801], [2.93, 10.211, 16.755], [1.357, 7.658, 22.282], [1.356, 6.22, 23.814], [8.358, 7.661, 22.282], [3.858, 2.812, 14.94], [2.427, 8.974, 14.943], [9.787, 2.707, 18.034], [2.863, 1.053, 15.052], [10.314, 7.899, 18.009], [10.108, 10.321, 23.387], [3.025, 8.798, 19.657], [2.279, 8.475, 17.753], [4.837, 7.998, 20.11], [3.109, 6.544, 22.0], [6.61, 10.324, 23.386], [10.11, 9.073, 21.8], [9.437, 10.329, 18.292], [6.397, 3.818, 19.616], [8.539, 8.024, 20.151], [1.357, 2.411, 22.291], [8.36, 2.413, 22.289], [3.107, 10.32, 23.386], [8.363, 3.778, 23.766], [3.916, 5.991, 12.187], [2.498, 1.663, 17.618], [3.106, 5.073, 23.391], [6.611, 1.295, 21.996], [2.677, 3.467, 13.422], [4.859, 6.221, 23.817], [8.361, 9.027, 23.757], [4.4, 5.766, 17.17], [3.107, 9.072, 21.799], [1.02, 6.883, 15.978], [9.99, 0.82, 12.039], [3.342, 8.449, 12.4], [3.891, 10.365, 18.757], [7.236, 3.511, 15.609], [7.127, 7.734, 18.079], [5.403, 3.905, 13.676], [8.701, 1.113, 13.586], [8.945, 1.43, 15.743], [0.598, 2.105, 16.594], [9.596, 7.122, 13.256], [0.745, 0.002, 16.34], [5.558, 1.672, 15.39], [1.173, 0.179, 14.178], [1.769, 5.301, 11.863], [4.519, 4.047, 16.323], [8.406, 8.023, 15.615], [5.287, 6.07, 13.886], [0.178, 5.562, 18.467], [7.509, 5.982, 14.197]]}, "structure_after_r2SCAN": {"cell_angstrom": [10.5, 10.5, 29.0], "elements": "O Si Si Si O O O Si O O O O O O O Si O O Si Si O O Si O O Si O O Si O Si O Si O Si O O O Si O O O O O Si Si O O O Si O O O O Si O O Si O O O O O Si O Si O Si Si Si O O O O O Hf O Hf O O Hf Hf Hf Hf Hf O O O Hf O O O O Hf O Hf O O O O O O O O O O O O O Hf O Hf Hf O Hf Hf O O O O Hf Hf O O O Hf O O Hf O Hf Hf Hf O O O Hf O O O O Hf O O O In O Sr O O In O In Sr O O In In O O In O O", "tags": "1110101001101010110001001000111010000111111011110110101010000101001110101111211111112121212222212212122212221221222111112111222111222211221221211111111111111111111", "positions_angstrom": [[5.064, 8.259, 12.954], [7.682, 9.383, 10.195], [5.582, 9.768, 12.625], [6.634, 8.382, 7.441], [6.866, 2.415, 12.849], [3.826, 2.789, 8.756], [8.701, 0.1, 9.943], [9.465, 2.589, 8.208], [0.504, 2.255, 7.745], [0.094, 5.147, 13.303], [1.539, 7.601, 13.037], [0.215, 10.23, 7.702], [3.177, 6.803, 14.971], [9.564, 5.928, 6.021], [6.802, 9.728, 11.523], [0.152, 10.073, 6.067], [2.078, 3.804, 10.549], [5.549, 6.921, 15.771], [8.408, 1.641, 5.772], [4.251, 2.934, 7.216], [5.741, 6.997, 7.443], [6.286, 10.428, 13.964], [5.97, 5.375, 7.364], [7.142, 5.053, 6.3], [5.929, 6.744, 10.476], [5.689, 0.572, 6.034], [8.088, 7.968, 6.897], [10.138, 7.206, 8.332], [9.904, 1.041, 10.483], [3.512, 7.949, 10.158], [6.92, 5.472, 10.168], [8.391, 1.663, 7.407], [3.591, 3.727, 10.052], [6.766, 9.087, 8.883], [2.854, 0.858, 6.079], [1.548, 0.157, 5.407], [4.211, 0.313, 5.364], [0.922, 0.716, 9.918], [9.61, 6.953, 9.848], [6.799, 4.565, 11.488], [-0.087, 2.544, 14.037], [7.876, 5.918, 16.528], [3.959, 5.276, 9.585], [4.683, 4.481, 6.917], [7.159, 6.942, 15.483], [1.885, 7.715, 14.659], [1.329, 3.974, 15.592], [9.431, 2.456, 9.823], [3.076, 2.492, 6.154], [5.839, 3.488, 12.228], [0.287, 6.678, 10.869], [6.43, 4.784, 8.799], [8.466, 5.812, 9.94], [9.149, 4.119, 7.812], [0.819, 3.921, 14.046], [2.651, 0.53, 7.69], [4.186, 10.445, 12.152], [9.586, 7.378, 6.798], [9.504, 0.503, 5.373], [8.792, 3.213, 5.373], [6.974, 1.133, 5.183], [4.657, 3.143, 11.179], [6.045, 9.573, 6.528], [5.656, 0.386, 15.456], [5.433, 1.809, 7.07], [8.686, 4.574, 6.318], [9.42, 10.032, 14.107], [0.817, 7.283, 17.394], [4.289, 6.586, 10.468], [1.196, 0.878, 8.324], [8.734, 8.18, 10.566], [10.424, 8.464, 5.901], [0.903, 8.175, 19.877], [6.538, 0.604, 19.123], [0.926, 3.088, 19.814], [8.316, 6.95, 18.222], [9.718, 1.688, 21.714], [2.577, 1.972, 19.244], [6.446, 3.256, 17.649], [8.005, 2.891, 19.845], [8.91, 9.975, 16.136], [9.72, 4.259, 19.35], [10.042, 9.638, 19.457], [6.26, 9.236, 19.34], [6.218, 5.467, 23.102], [7.922, 5.405, 19.39], [4.469, 9.419, 23.467], [6.912, 10.674, 16.484], [4.469, 8.051, 21.997], [2.24, 6.487, 17.718], [2.714, 4.216, 21.517], [6.218, 6.935, 21.708], [9.721, 4.216, 21.52], [9.717, 5.465, 23.105], [2.716, 1.687, 21.711], [7.697, 1.765, 18.032], [4.465, 4.17, 23.467], [0.97, 9.416, 23.468], [4.405, 10.016, 15.938], [9.717, 6.935, 21.712], [4.375, 2.906, 19.81], [0.97, 4.169, 23.479], [0.967, 1.358, 23.529], [7.968, 1.362, 23.528], [1.204, 10.79, 19.619], [7.964, 6.614, 23.526], [6.225, 4.214, 21.519], [4.469, 1.36, 23.521], [5.09, 5.669, 18.581], [4.468, 2.801, 21.996], [6.225, 9.464, 21.514], [2.562, 10.562, 16.488], [0.967, 8.05, 21.994], [0.967, 6.612, 23.526], [7.968, 8.052, 21.994], [3.523, 3.12, 14.819], [2.09, 9.34, 14.695], [9.396, 3.167, 17.764], [2.506, 1.376, 14.774], [9.887, 8.37, 17.649], [9.718, 10.712, 23.1], [2.65, 9.17, 19.392], [1.861, 8.847, 17.495], [4.458, 8.382, 19.825], [2.72, 6.936, 21.712], [6.22, 10.716, 23.098], [9.72, 9.465, 21.513], [9.124, 10.777, 18.098], [6.044, 4.177, 19.349], [8.159, 8.425, 19.87], [0.967, 2.803, 22.003], [7.97, 2.805, 22.001], [2.717, 10.712, 23.098], [7.973, 4.17, 23.478], [3.708, 6.153, 11.978], [2.154, 2.017, 17.33], [2.717, 5.464, 23.103], [6.221, 1.686, 21.709], [2.296, 3.822, 13.307], [4.47, 6.612, 23.529], [7.971, 9.419, 23.47], [4.033, 6.128, 16.977], [2.717, 9.464, 21.512], [0.672, 7.278, 15.686], [10.013, 0.973, 12.074], [3.095, 8.677, 12.027], [3.51, 10.727, 18.503], [6.95, 3.815, 15.378], [6.76, 8.133, 17.802], [5.086, 4.141, 13.578], [8.44, 1.335, 13.529], [8.569, 1.729, 15.716], [0.187, 2.399, 16.395], [9.357, 7.343, 13.156], [0.406, 0.316, 16.107], [5.185, 1.938, 15.276], [0.817, 0.496, 13.903], [1.626, 5.388, 11.774], [4.128, 4.388, 16.177], [8.077, 8.261, 15.372], [4.956, 6.338, 13.724], [-0.2, 6.041, 18.218], [7.165, 6.218, 14.002]]}, "run_times": ["melt and quench of 2 cells with the learned potential PET-MAD, 64 runs (163 atoms): 2,027 to 4,912 s each on 4 vCPUs (AMD EPYC, Intel Xeon).", "r²SCAN relaxation, 127 runs (163 atoms): 136 to 1,043 s each on 16 vCPUs (AMD EPYC, Intel Xeon).", "HSE06 single point, 4 runs (163 atoms): 420 to 833 s each on 16 vCPUs (AMD EPYC, Intel Xeon)."]}